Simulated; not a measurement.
{"formula": "AlWO4", "space_group": "P2_1/c", "property": "magnetic ordering temperature, exchange couplings and magnons", "method": {"name": "r²SCAN+U (U = 3 eV on W) fit to collinear orders' energies, with a classical Monte Carlo", "program": "The DFT code and UppASD 6.0.2", "known_error": "On oxides and fluorides with a U it was mostly too low, and came within a quarter of the measured ordering temperature for 7 of 9 in our first test but only 1 of 11 in a second, where it gave 0.1 to 2 times the measured one, and it was far too high for a ferromagnetic iodide."}, "notes": ["These values belong to the calculated collinear order, which may well not be the real one, and another order would have others.", "The couplings are from the energies of collinear orders, with the relaxed crystal held. 21 runs were made, in cells of up to 24 atoms. The k-meshes have 80 to 160 points.", "The Curie–Weiss temperature is much rougher than an ordering temperature, and can have the wrong sign where couplings compete.", "A coupling's neighbours are the number of such pairs that an atom of its first site has, on average.", "With the same couplings, quantum spins S would have mean-field and Curie–Weiss temperatures (S + 1)/S times as large as these classical ones.", "With a U the couplings and magnons may still be too strong. Classical spins order too low, which can hide that in the temperature.", "The values leave out spin–orbit coupling.", "The remaining notes are on the crystal's structure and ground state.", "The gap in r²SCAN+U may be too narrow, but a U on Mo or W can also open a gap in a crystal that is really a metal.", "The magnetic orders were compared without spin–orbit coupling, which is strong on W, and can change which is lowest.", "r²SCAN+U can choose the wrong magnetic order, or give one to a crystal that really has none.", "A U can give moments to a compound with one d electron that really has none, as it does the metal SrVO₃, and VO₂, whose ions really pair."], "caution": "Some of these results are doubtful; see the notes after them.", "structure": {"cell": {"a": 5.405, "b": 4.499, "c": 5.431, "beta": 112.84}, "sites": [["Al", "2a", 0, 0, 0], ["W", "2d", 0.5, 0, 0.5], ["O", "4e", 0.1468, 0.197, 0.3392], ["O", "4e", 0.3404, 0.6929, 0.64]], "relaxed_in": "r²SCAN+U (U = 3 eV on W)", "starting_structure": "a calculated one from the Alexandria database"}, "values": {"neel_temperature_K": null, "mean_field_temperature_K": null, "curie_weiss_temperature_K": -22, "model_keeps_the_order": null, "magnon_bandwidth_meV": null, "mean_spins_with_what_they_induce_μB": {"W": 1.0}, "chief_couplings": [{"pair": "W–W", "distance_Å": 3.53, "neighbours": 4, "spins": "parallel", "J_meV": -0.14}, {"pair": "W–W", "distance_Å": 4.5, "neighbours": 2, "spins": "parallel", "J_meV": 0.16}, {"pair": "W–W", "distance_Å": 5.43, "neighbours": 2, "spins": "parallel", "J_meV": 0.18}, {"pair": "W–W", "distance_Å": 5.5, "neighbours": 4, "spins": "opposed", "J_meV": -0.65}, {"pair": "W–W", "distance_Å": 5.99, "neighbours": 2, "spins": "opposed", "J_meV": -1.32}, {"pair": "W–W", "distance_Å": 7.05, "neighbours": 2, "spins": "parallel", "J_meV": -0.34}]}, "ground_state": {"method": "r²SCAN+U", "program": "dft", "energy_above_hull_meV_per_atom": 51, "magnetic_order": "antiferromagnetic"}, "notes_on_the_results": {"notes": ["They are fitted to E = −Σ J e·e over pairs of unit vectors, so a positive J favours parallel spins. There are 9 couplings, out to 7.5 Å, which take in those of longer bonds. Of the couplings, 3 are too small to tell from none, and taken as none. The fit has no separate term for 4 bonds within that reach. The fit misses the energies by 0.03 meV per spin, where those energies span 5.2 meV per spin.", "All of one atom's couplings add up to: W +4.65 meV. In such a sum each counts as positive where it favours this order. In the model, parallel spins lie 5.2 meV per spin above this order, with the structure held.", "Cooled in UppASD, the model ends in a spiral or canted state, 0.04 meV per spin below this order. That gain is 1.9% of the cooled state's energy. In that state the W–W pairs at 5.43 Å that are parallel in this order have a mean cosine of 0.00, and the W–W pairs at 7.05 Å that are parallel in this order have a mean cosine of 0.00. The gain is under twice what the fit misses its own energies by, so it doesn't show which state is really lower.", "In a classical Monte Carlo (UppASD) the cooled state orders at 10 K, against 18 K in mean field. Since that state isn't the collinear order that was calculated, neither of its temperatures is given as a value.", "The remaining notes are on the crystal's structure and ground state.", "The crystal lies 51 meV per atom above another structure of this formula, a measured one (COD 1544388) in space group C2/m."]}, "run_times": {"this_property": ["r²SCAN+U single point, 20 runs (spin-polarised): from 8 s (24 atoms, 80 k-points) to 22 s (24 atoms, 90 k-points) on 16 vCPUs, summing to 4.4 min.", "r²SCAN+U single point (12 atoms, 160 k-points, spin-polarised): 17 s on 4 vCPUs (AMD EPYC).", "UppASD, classical Heisenberg Monte Carlo temperature scan with the model's ground state (4 spins and 32 couplings per cell, supercells of some thousands of spins): 21 s on 16 vCPUs (AMD EPYC).", "Together these used 77 vCPU-minutes."]}}